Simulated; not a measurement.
{"formula": "YPd2Si2", "space_group": "I4/mmm", "property": "surface energy and work function", "of": {"face": "(1 0 3)", "termination": "Pd, with Si at 0.26 Å beneath it as cut"}, "method": {"name": "r²SCAN on a slab", "program": "dft", "known_error": "In our r²SCAN tests, work functions were 0.2 eV too low on average and up to 0.7 (37 faces of 16 crystals), and five elements' mean surface energies within 21% of measurement; compounds' are untested."}, "notes": ["The surface stress is rough: in our test on one face of a metal, it went from 0.8 to 1.9 N/m with the mesh and the thickness.", "The slab is bare and stoichiometric. A learned potential (PET-OMat) chose its cut and starting positions, from which r²SCAN relaxed it. A reconstruction may have been missed, and no other thickness was tried."], "values": {"surface_energy_J_per_m2": 1.37, "work_function_eV": 4.12, "tensile_surface_stress_averaged_over_directions_N_per_m": 1.1, "outer_atoms_move_out_from_slab_middle_A": {"Pd": -0.26}}, "structure": {"cell": {"a": 4.137, "c": 9.916}, "sites": [["Y", "2a", 0, 0, 0], ["Pd", "4d", 0, 0.5, 0.25], ["Si", "4e", 0, 0, 0.3828]], "relaxed_in": "r²SCAN", "starting_structure": "a calculated one from the Materials Project", "slab": {"atoms": 30, "thickness_A": 15.5, "surface_cell": {"a": 4.14, "b": 8.21, "gamma": 104.6}}}, "ground_state": {"method": "r²SCAN", "program": "dft", "energy_above_hull_meV_per_atom": 0, "magnetic_order": "none"}, "notes_on_the_results": {"notes": ["The cut breaks 18.3 Y–Pd (3.23 Å), 12.2 Y–Si (3.15 Å), 6.1 Pd–Pd (2.93 Å), 6.1 Pd–Si (2.45 Å) and 3.0 Si–Si (2.33 Å) bonds per nm², for the two new faces together."]}, "run_times": {"this_property": ["The learned potential PET-OMat, first guess at the structure, which DFT may not use (5 atoms): 10 s on 4 vCPUs (AMD EPYC).", "The learned potential PET-OMat, screening and relaxations of candidate slabs, 3 runs (at most 112 atoms): from 23 s (1 face) to 82 s (12 faces) on 16 vCPUs (Intel Xeon), summing to 2.1 min.", "r²SCAN relaxation in a fixed cell, 6 runs (cell with vacuum): from 14 s (15 atoms, 81 k-points, 4 steps) to 57 s (40 atoms, 36 k-points, 5 steps) on 16 vCPUs (AMD EPYC), summing to 3.9 min.", "r²SCAN single point, 8 runs: from 19 s (10 atoms, 1,372 k-points) to 68 s (40 atoms, 84 k-points, cell with vacuum) on 16 vCPUs (AMD EPYC), summing to 5.5 min.", "r²SCAN single point, 4 runs: from 15 s (5 atoms, 14×14×14 k-mesh) to 65 s (5 atoms, 2,548 k-points) on 4 vCPUs (AMD EPYC), summing to 2.9 min.", "Together these used 3.3 vCPU-hours.", "These runs were for 6 cuts of its faces together."]}}